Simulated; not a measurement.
{"series": "Core levels of the products of the adsorption of oxidants on Ru(0001), with a full layer of H in fcc hollows", "what_changes": "the oxidant", "about": "These values are gathered from the members' own records, and the series may have further members that aren't given here. A pair of members is compared in the methods that have both. The methods disagree on it if two put it in opposite orders, each by more than any stated margin, and it's otherwise too close to tell if one is within that margin. Signs are counted likewise. A percentage is null where the mean size is within the margin. Agreement between methods doesn't show that they're right.", "quantities": [{"quantity": "O 1s binding energy from the Fermi level, in eV", "methods_and_checks": ["Plane-wave PAW DFT in VASP 6.6.1, as the difference of total energies with and without a core hole, corrected on a surface for the hole's periodic images. Each functional takes the same structure, which r²SCAN+rVV10 in our DFT code relaxed, mostly from a learned potential's proposal. Each element's binding energies are tied to one measured line, so the functionals' agreement on their size shows little, and it's their changes between members that test them. The runs have a frozen core, and on our test molecules r²SCAN's 2p shifts of Al, Si, P and S were on average 6 to 7% larger than all-electron PySCF's, by up to 0.6 eV, and some metals' were off by as large a share or more. A small shift whose initial- and final-state parts nearly cancel can be off by a larger one. A member with unlike atoms of an element gives the sort that its note names. Unless the quantity names an element, that atom can be of another element from one member to the next, as the one that binds comes first. Outside metals each face has its own zero, its vacuum level, so a change of binding energy between faces includes that of their potentials, and spectra wouldn't show it as it stands. Members can differ in their site and coverage, and their own records have the known errors."], "members": [{"member": "O2", "note": "1s of O in HO2, bonded to O, and to 2 Ru of the surface", "r²SCAN": 531.35, "RPBE": 531.32, "PBEsol": 531.52}, {"member": "O3", "note": "1s of O, bonded to 3 Ru of the surface", "r²SCAN": 529.81, "RPBE": 529.94, "PBEsol": 530.2}], "agreement": {"margin": 0.1, "all methods": {"on_each_member's_sign": {"agree": 2, "disagree": 0}, "on_each_pair's_order": {"agree": 1, "disagree": 0}}, "RPBE against r²SCAN": {"on_each_member's_sign": {"agree": 2, "disagree": 0}, "on_each_pair's_order": {"agree": 1, "disagree": 0}, "mean_difference": 0.05, "mean_absolute_difference_as_percent_of_the_mean_size": 0.0, "mean_absolute_difference_in_changes_between_members_as_percent_of_their_mean_size": 10.4}, "PBEsol against r²SCAN": {"on_each_member's_sign": {"agree": 2, "disagree": 0}, "on_each_pair's_order": {"agree": 1, "disagree": 0}, "mean_difference": 0.28, "mean_absolute_difference_as_percent_of_the_mean_size": 0.1, "mean_absolute_difference_in_changes_between_members_as_percent_of_their_mean_size": 14.3}}}, {"quantity": "shift from the substrate's own line, of a surface atom that the species has changed, in eV", "methods_and_checks": ["Plane-wave PAW DFT in VASP 6.6.1, as the difference of total energies with and without a core hole, corrected on a surface for the hole's periodic images. Each functional takes the same structure, which r²SCAN+rVV10 in our DFT code relaxed, mostly from a learned potential's proposal. Each element's binding energies are tied to one measured line, so the functionals' agreement on their size shows little, and it's their changes between members that test them. The runs have a frozen core, and on our test molecules r²SCAN's 2p shifts of Al, Si, P and S were on average 6 to 7% larger than all-electron PySCF's, by up to 0.6 eV, and some metals' were off by as large a share or more. A small shift whose initial- and final-state parts nearly cancel can be off by a larger one. A member with unlike atoms of an element gives the sort that its note names. Unless the quantity names an element, that atom can be of another element from one member to the next, as the one that binds comes first. Outside metals each face has its own zero, its vacuum level, so a change of binding energy between faces includes that of their potentials, and spectra wouldn't show it as it stands. Members can differ in their site and coverage, and their own records have the known errors."], "members": [{"member": "O2", "note": "3d5/2 of surface Ru bonded to 2 H and 9 Ru, and to O of the species", "r²SCAN": 0.01, "RPBE": 0.01, "PBEsol": 0.0}, {"member": "O3", "note": "3d5/2 of surface Ru bonded to H and 9 Ru, and to O of the species", "r²SCAN": 0.02, "RPBE": 0.02, "PBEsol": 0.02}], "agreement": {"margin": 0.1, "all methods": {"on_each_member's_sign": {"agree": 0, "disagree": 0, "too_close_to_tell": 2}, "on_each_pair's_order": {"agree": 0, "disagree": 0, "too_close_to_tell": 1}}, "RPBE against r²SCAN": {"on_each_member's_sign": {"agree": 0, "disagree": 0, "too_close_to_tell": 2}, "on_each_pair's_order": {"agree": 0, "disagree": 0, "too_close_to_tell": 1}, "mean_difference": 0.0, "mean_absolute_difference_as_percent_of_the_mean_size": null, "mean_absolute_difference_in_changes_between_members_as_percent_of_their_mean_size": null}, "PBEsol against r²SCAN": {"on_each_member's_sign": {"agree": 0, "disagree": 0, "too_close_to_tell": 2}, "on_each_pair's_order": {"agree": 0, "disagree": 0, "too_close_to_tell": 1}, "mean_difference": -0.005, "mean_absolute_difference_as_percent_of_the_mean_size": null, "mean_absolute_difference_in_changes_between_members_as_percent_of_their_mean_size": null}}}]}